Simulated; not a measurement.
{"formula": "La2GaN3", "space_group": "C2/c", "property": "point defect", "of": {"defect": "N vacancy", "site": ["N", "4e", 0, 0.5982, 0.25]}, "method": {"name": "HSE06 supercell at one k-point, with the atoms held where r²SCAN left them after a search in PBEsol, and corrected for its size", "program": "VASP 6.6.1, with our DFT code for the band gap and the permittivities, and pydefect 0.10.1 for the correction", "known_error": "Seven anion vacancies' levels were 0.5 eV from measured ones on average."}, "notes": ["The remaining notes are on the crystal's structure and ground state.", "The gap in r²SCAN is typically 20 to 30% too narrow, by our tests."], "caution": "Some of these results are doubtful; see the notes after them.", "structure": {"cell": {"a": 5.714, "b": 10.932, "c": 11.993, "beta": 93.48}, "sites": [["La", "8f", 0.2391, 0.1053, 0.4252], ["La", "8f", 0.2395, 0.2068, 0.8491], ["Ga", "8f", 0.2308, 0.4985, 0.3372], ["N", "4e", 0, 0.5982, 0.25], ["N", "4e", 0, 0.9926, 0.25], ["N", "8f", 0.1741, 0.3229, 0.3703], ["N", "8f", 0.2176, 0.1005, 0.0286]], "relaxed_in": "r²SCAN", "starting_structure": "a calculated one from the Materials Project"}, "values": {"host_band_gap_eV": 2.63, "stable_charges": [3, 1, 0], "further_charges_may_be_stable": true, "transition_levels": [{"charges": "+3/+1", "above_valence_band_eV": 0.93, "below_conduction_band_eV": 1.69}, {"charges": "+1/0", "above_valence_band_eV": 2.34, "below_conduction_band_eV": 0.28}]}, "ground_state": {"method": "r²SCAN", "program": "our DFT code", "energy_above_hull_meV_per_atom": 0, "magnetic_order": "none"}, "notes_on_the_results": {"notes": ["Charges from +3 to −1 were calculated, in a supercell of 72 atoms whose images lie 10.2 Å apart. There, at one mean-value k-point, away from Γ, VASP relaxed 14 defect structures with PBEsol, and then, with r²SCAN, the best at each charge that the defect held. A relaxation stops, often at its first step in the second functional, once it is predicted to gain under 4 meV more in the first or 8 meV in the second, and that gain is counted. One that runs out of steps may have up to 50 meV left. The size correction (after Kumagai and Oba) uses a static permittivity of 35 to 42 by axis. Of three sites it is on the one that is lowest at a charge of +3, by 0.02 and 0.04 eV in PBEsol. Its other charges were started only there, and on another site its levels may differ. Of the four sites that N has, only three were calculated.", "VASP then ran HSE06 on five of the defect's structures and on the perfect cell, with the atoms held. Those are the states that were stable in r²SCAN or might become so, and the hybrid hasn't tested any other charge. The valence-band top is the perfect cell's highest level, moved by r²SCAN's step from its k-point to the true top, and the gap of 2.6 eV is HSE06's by our DFT code.", "A charge of −1 isn't counted, since its last carriers may belong to the host, and stay near the defect only in so small a cell. But it may be a real state of the defect.", "As the Fermi level rises through the gap, the defect's charge seems to go from +3 to +1, then 0, then −1. (+3/+1) lies 0.93 eV above the valence-band top and 1.69 eV below the conduction-band bottom. It takes more than one electron at once (negative U), and there the charge +2 lies 0.14 eV higher. (+1/0) lies 2.34 eV above the valence-band top and 0.28 eV below the conduction-band bottom. (0/−1) isn't settled, and came out 2.63 eV above the valence-band top and 0.00 eV below the conduction-band bottom.", "Counting from the valence-band top, the study from r²SCAN's energies, in the same gap, has (+3/+1) at 0.89 eV; (+1/0) at 2.30 eV.", "At a charge of +3, its 2 nearest Ga (at first 1.96 Å away) move about 0.3 Å outwards. At a charge of +1, its 2 nearest Ga (at first 1.96 Å away) move about 0.1 Å inwards. At a charge of 0, with one unpaired electron and 56% of the atoms' spin on four La, its 2 nearest Ga (at first 1.96 Å away) move about 0.15 Å inwards. At a charge of −1, its 2 nearest Ga (at first 1.96 Å away) move about 0.15 Å inwards.", "Much of the conduction-band bottom lies on La, whose 4f levels r²SCAN misplaces, so the defect's levels are less sure than usual.", "HSE06 often makes so wide a gap too narrow, by a few tenths of an eV or, in the widest, by over 2 eV, so levels may lie further from one edge or both than is given, and one just inside the true gap may be missed."]}, "run_times": {"this_property": ["Our DFT code, r²SCAN single point (24 atoms, 30 k-points): 16 s on 4 vCPUs (AMD EPYC).", "Our DFT code, HSE06 single point with band energies (24 atoms, 30 k-points, bands at 3 k-points): 4.5 min on 16 vCPUs (AMD EPYC).", "Our DFT code, r²SCAN single point with band energies (24 atoms, 75 k-points, bands at 4 k-points): 12 s on 16 vCPUs (AMD EPYC).", "Our DFT code, r²SCAN DFPT Γ-point phonons, permittivity and Born charges with their ground state (24 atoms, 48 k-points, further k-points of its own for the field's response): 1.7 min on 16 vCPUs (AMD EPYC).", "pydefect, finite-size charge corrections, 20 runs: 2 to 3 s each on 4 vCPUs, summing to 47 s.", "Its runs, timed or not, include those on the perfect crystal, and the semilocal search for the defect's structures."]}}